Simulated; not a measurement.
{"formula": "IrAuIn4", "space_group": "P4/mmm", "property": "electric field gradients and quadrupole couplings", "method": {"name": "r²SCAN", "program": "dft", "known_error": "In our tests on 74 crystals, 83 quadrupole couplings of various elements lay typically 10% from the measured ones, and within 25% four times in five, though small ones can be far off."}, "notes": ["Spin–orbit coupling is left out, which can move the gradients at and beside Ir, Au and In. In our tests it moved some heavy elements' by next to nothing, and Bi's in Bi₂Se₃ by over half."], "caution": "Some of these results are doubtful; see the notes after them.", "values": {"sites": null}, "structure": {"cell": {"a": 4.53, "c": 6.546}, "sites": [["Ir", "1a", 0, 0, 0], ["Au", "1d", 0.5, 0.5, 0.5], ["In", "4i", 0, 0.5, 0.2378]], "relaxed_in": "r²SCAN", "starting_structure": "a calculated one from the Alexandria database"}, "ground_state": {"method": "r²SCAN", "program": "dft", "energy_above_hull_meV_per_atom": 0, "magnetic_order": "none"}, "notes_on_the_results": {"notes": ["The gradients are for atoms at rest. Vzz is the tensor's principal value of largest size, in 10²¹ V/m², and η its asymmetry. C_Q is the size of eQVzz/h, for ¹⁹⁷Au, which has spin 3/2 and Q = +547 mb (Stone, IAEA, INDC(NDS)-0833, 2021). None is given as a value, since a gradient at Au didn't settle.", "The gradient at Au didn't settle, since its Vzz of about +0.28 changes by 0.52 on a coarser mesh of k-points.", "Vzz at other sites: Ir −0.42, In −8.76. Vzz at Ir is unsure, since it changes much with the k-points.", "At another element's site that isn't called unsure, a coarser mesh of k-points may change the gradient by up to a quarter, or by 0.04 × 10²¹ V/m² where it is small."]}, "run_times": {"this_property": ["r²SCAN single point with electric field gradients (6 atoms, 2,916 k-points, 800 eV cutoff): 35 s on 16 vCPUs (AMD EPYC).", "r²SCAN single point with electric field gradients (6 atoms, 1,372 k-points, 800 eV cutoff): 58 s on 4 vCPUs (AMD EPYC).", "Together these used 13 vCPU-minutes."]}}